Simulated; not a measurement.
{"formula": "Rb2ZnO2", "space_group": "P2_1/c", "property": "refractive index and optical absorption", "method": {"name": "r²SCAN by independent particles, moved to HSE06's gap, without excitons, local fields, phonons or spin–orbit coupling", "program": "dft", "known_error": "In our tests on 54 crystals with direct gaps over 1.2 eV, it missed the refractive index measured below the gap by 3% on average, while Abbe numbers were about a quarter too high, and absorption near the edge was often only half the measured."}, "notes": ["The onsets share the error of HSE06's gap. In our tests on 31 oxides and halides of Zn, Cd, Ga, In, Ge, Sn or Sb, HSE06's gap was nearly always narrower than the measured one, by 0.55 eV on average.", "The remaining notes are on the crystal's structure and ground state.", "The gap of an oxide of Zn, Cd, In or tetravalent Sn in r²SCAN is often half the real one."], "values": {"refractive_index_at_long_wavelengths": 1.73, "electronic_permittivity": 2.99, "refractive_index_at_589_nm": 1.78, "refractive_index_at_589_nm_by_polarisation": {"at 52° from c": 1.76, "along b": 1.77, "at 23° from a": 1.81}, "birefringence_at_long_wavelengths": 0.046, "birefringence_at_589_nm": 0.049, "abbe_number": 17, "onset_of_direct_absorption_at_1_per_μm_eV": 3.05, "onset_above_band_gap_eV": 0.1, "onset_of_direct_absorption_at_10_per_μm_eV": 4.6, "direct_absorption_at_589_nm_per_μm": 0, "efficiency_of_an_ideal_solar_cell_0.5_μm_thick_by_direct_absorption_percent": 4.0}, "structure": {"cell": {"a": 9.543, "b": 6.313, "c": 15.943, "beta": 118.94}, "sites": [["Rb", "4e", 0.0652, 0.0652, 0.1198], ["Rb", "4e", 0.1809, 0.5842, 0.2609], ["Rb", "4e", 0.3583, 0.6778, 0.5273], ["Rb", "4e", 0.4191, 0.133, 0.663], ["Zn", "4e", 0.0873, 0.0528, 0.4597], ["Zn", "4e", 0.2572, 0.1254, 0.3693], ["O", "4e", 0.1164, 0.603, 0.8583], ["O", "4e", 0.1342, 0.6319, 0.0721], ["O", "4e", 0.2416, 0.2215, 0.9705], ["O", "4e", 0.358, 0.1909, 0.2999]], "relaxed_in": "r²SCAN", "starting_structure": "a measured one from the Crystallography Open Database"}, "ground_state": {"method": "r²SCAN", "program": "dft", "energy_above_hull_meV_per_atom": 0, "magnetic_order": "none"}, "notes_on_the_results": {"notes": ["Every transition is moved up by 0.98 eV, which makes the least direct gap 2.96 eV, as in HSE06. That is also its band gap, to within 0.02 eV.", "The transition across r²SCAN's least direct gap, at Γ, is weak: its Kane energy 2|p|²/m is 0.26 eV, as a mean over polarisations. No transition at that point up to 3.0 eV higher has a mean Kane energy of 1 eV.", "Some polarisation reaches 1 per μm at 3.01 eV, and at 3.31 eV all of them do, a spread of 0.30 eV. The first polarisation lies at 41° from c and the last at 21° from a, 81° apart.", "Up to 10 eV, the mean ε₂, smoothed by 0.1 eV, has peaks of 2.0 at 6.6 eV, 2.1 at 7.8 eV and 2.2 at 8.6 eV.", "Sunlight (AM1.5G) offers 2.1 mA/cm² above the band gap of 2.95 eV, of which a film 500 nm thick on a mirror, with no reflection at its front, absorbs 1.6. With only the radiative loss of a perfect absorber with that gap, a film's efficiency would be 4.0%."]}, "run_times": {"this_property": ["HSE06 single point with band energies (40 atoms, 12 k-points, bands at 6 k-points): 41 s on 32 vCPUs (AMD EPYC).", "r²SCAN single point with independent-particle optics (40 atoms, 24 k-points, 12-point k-mesh for the optics, 327 bands, k·p interpolation between the k-points): 47 s on 16 vCPUs (AMD EPYC).", "r²SCAN single point with independent-particle optics (40 atoms, 24 k-points, 1 k-point for the optics, 65 empty bands): 31 s on 16 vCPUs (AMD EPYC).", "Together these used 43 vCPU-minutes."]}}